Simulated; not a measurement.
{"formula": "C9H9Cl2NO", "space_group": "P-1", "property": "band gap", "method": {"name": "HSE06, without phonons or spin–orbit coupling, but for the values that name the coupling", "program": "dft", "known_error": "In our tests on crystals of molecules or rare-gas atoms, HSE06's gap was 2 to 4.6 eV narrower than our G₀W₀'s and 3.8 narrower than one measured band gap, though 0.3 above one edge of absorption."}, "notes": ["Coordinates of k are in the reciprocal axes of the conventional cell."], "caution": "The crystal's structure or ground state is in some doubt; see the notes after the results.", "values": {"band_gap_eV": 4.3, "gap_type": "direct", "valence_top_at": "zone-boundary point k = (0, 0, 0.5)", "conduction_bottom_at": "zone-boundary point k = (0, 0, 0.5)", "least_direct_gap_eV": 4.3, "band_gap_with_spin_orbit_eV": 4.3}, "structure": {"cell": {"a": 6.762, "b": 7.48, "c": 10.297, "alpha": 84.16, "beta": 68.31, "gamma": 77.69}, "sites": [["C", "2i", 0.0554, 0.2796, 0.4635], ["C", "2i", 0.1622, 0.7543, 0.68], ["C", "2i", 0.1775, 0.5866, 0.7513], ["C", "2i", 0.1942, 0.9093, 0.7277], ["C", "2i", 0.2175, 0.5777, 0.8749], ["C", "2i", 0.2415, 0.3054, 0.3313], ["C", "2i", 0.2409, 0.9016, 0.8492], ["C", "2i", 0.2478, 0.7335, 0.9221], ["C", "2i", 0.2872, 0.0661, 0.8953], ["H", "2i", 0.1572, 0.4666, 0.7102], ["H", "2i", 0.1925, 0.0942, 1.0053], ["H", "2i", 0.1824, 1.038, 0.6695], ["H", "2i", 0.2563, 0.2216, 0.2465], ["H", "2i", 0.2191, 0.4491, 0.2979], ["H", "2i", 0.2277, 0.4506, 0.9345], ["H", "2i", 0.2515, 0.1856, 0.832], ["H", "2i", 0.3876, 0.2717, 0.357], ["H", "2i", 0.4579, 0.0454, 0.8838], ["O", "2i", 0.0591, 0.295, 0.5795], ["N", "2i", 0.1182, 0.7679, 0.5542], ["Cl", "2i", 0.292, 0.7178, 0.0789], ["Cl", "2i", 0.3321, 0.8028, 0.4033]], "relaxed_in": "r²SCAN+rVV10", "starting_structure": "a measured one from the Crystallography Open Database"}, "ground_state": {"method": "r²SCAN+rVV10", "program": "dft", "energy_above_hull_meV_per_atom": 299, "band_gap_eV": 3.33, "magnetic_order": "none"}, "notes_on_the_results": {"notes": ["Spin–orbit coupling doesn't change the gap in r²SCAN on this structure, and so is taken not to change HSE06's.", "The remaining notes are on the crystal's structure and ground state.", "The crystal's relaxation moved far from the starting structure.", "Its volume ends 11% smaller than in the measured structure from which it began. The calculation leaves out thermal and zero-point expansion."]}, "run_times": {"this_property": ["HSE06 single point with band energies (44 atoms, 12 k-points, bands at 6 k-points): 21 s on 16 vCPUs (AMD EPYC).", "r²SCAN single point, 2 runs (44 atoms): 7 s (24 k-points) and 18 s (90 k-points) on 16 vCPUs (AMD EPYC).", "r²SCAN single point with band energies, 2 runs (44 atoms, 24 k-points): 7 s (bands at 7 k-points) and 21 s (bands at 92 k-points) on 16 vCPUs (AMD EPYC).", "r²SCAN+SOC single point with band energies (44 atoms, 24 k-points, with a search for the band edges over many further k-points): 22 s on 16 vCPUs (AMD EPYC).", "Together these used 26 vCPU-minutes.", "Of these, the runs added for a study of the band edges with spin–orbit coupling (methods run: r²SCAN, r²SCAN+SOC) used 20 vCPU-minutes.", "A calculation may also rest on runs that weren't added for it."]}}